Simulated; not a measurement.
{"formula": "Ag2VF8", "space_group": "C2/m", "property": "magnetic moments under pressure", "method": {"name": "r²SCAN+rVV10, from cells of slightly less and more volume with the shape and atoms relaxed, at 0 K", "program": "dft", "known_error": "In our tests of r²SCAN on three strongly magnetic metals, the net moment's fall with pressure was within 12% of the measured one in two of them, but three times too small in YFe₂, and in 29 crystals whose d ln m/d ln V was 1 or more, another meta-GGA found no magnetic order in half, and typically differed by a factor of two in the rest."}, "notes": ["The remaining notes are on the crystal's structure and ground state.", "Without a U, r²SCAN+rVV10 can turn an insulating oxide or halide with moments into a metal.", "r²SCAN+rVV10 can give a metal moments that are too large, or that the real one lacks, and can choose the wrong order."], "caution": "Some of these results are doubtful; see the notes after them.", "structure": {"cell": {"a": 9.34, "b": 7.376, "c": 4.392, "beta": 105.76}, "sites": [["Ag", "4i", 0.3576, 0, 0.6768], ["V", "2a", 0, 0, 0], ["F", "4i", 0.1196, 0, 0.7487], ["F", "4i", 0.392, 0, 0.2007], ["F", "8j", 0.1145, 0.1713, 0.2353]], "relaxed_in": "r²SCAN+rVV10", "starting_structure": "a calculated one from the Alexandria database"}, "values": {"log_moment_slope_with_log_volume": 0.08, "hydrostatic_bulk_modulus_GPa": 44.5}, "ground_state": {"method": "r²SCAN+rVV10", "program": "dft", "energy_above_hull_meV_per_atom": 41, "magnetic_order": "ferromagnetic", "kind_of_order_is_decided_in_this_method": false}, "notes_on_the_results": {"notes": ["With 2% less and more volume (steps of 0.02 in ln V), and the shape and atoms relaxed, in the same magnetic order, the pressure changes by +0.99 and −0.79 GPa, which is a bulk modulus of 44.5 GPa. Each 1% of volume changes a by 0.19%, b by 0.46% and c by 0.15%, and the angles too.", "The integral of the spin density's size, which is 0.10 μB per atom, changes by −0.16% when squeezed and by +0.18% when stretched, so d ln m/d ln V is 0.08. The net moment doesn't change.", "Its elastic constants didn't settle whether the structure is mechanically stable, and these results are for it with its symmetry kept.", "The remaining notes are on the crystal's structure and ground state.", "The crystal's relaxation moved far from the starting structure.", "The magnetic order is undecided, since the lowest states are too close to rank with confidence."]}, "run_times": {"this_property": ["r²SCAN+rVV10 relaxation in a fixed cell, 9 runs (11 atoms, 660 k-points, spin-polarised): from 19 s (3 steps) to 48 s (4 steps) on 16 vCPUs (AMD EPYC), summing to 5.0 min."]}}